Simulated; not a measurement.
{"formula": "Ba2NiSn6", "space_group": "P-3m1", "property": "relaxed structure and formation energy", "method": {"name": "r²SCAN", "program": "dft", "known_error": "On alloys and other crystals with few anions or none in our tests, it missed measured formation enthalpies by 0.05 eV per atom and volumes by 1.5% on average. Its competing phases and elements may have used one too. Put on one zero, their energies agreed within 0.13 meV per atom in nine of ten, but about one magnetic run in fifty ended in another state."}, "notes": ["A learned potential took the relaxation's first steps, and DFT finished it. No distortion of lower symmetry was looked for, except any that an order of spins or orbitals brings, so the crystal may be unstable against one.", "The values with spin–orbit coupling rest on a further run, with no atom moved. All the others leave it out.", "The hull is built from a list of measured and predicted phases of these elements, in the same method. Most of those were relaxed by a learned potential and then loosely by DFT, which in a few left the potential's cell as it was.", "In our tests the cohesive energies of 22 transition metals missed by 0.4 eV per atom on average, and a compound carries its elements' errors in proportion.", "The states at the Fermi level are averaged over about 0.1 eV.", "The formation energy is relative to bcc Ba, ferromagnetic fcc Ni and grey Sn.", "Our list of phases has no other structure of this formula, so none was compared.", "r²SCAN puts grey tin, the reference for Sn, about 0.1 eV per atom too far below white tin, the metal (against the real difference in Mehl et al., arXiv:2010.07168). So a metal's formation energy can be about 0.1 eV too high for each Sn atom, as our fit to measured intermetallics also finds, with a wide scatter. That changes its energy above the hull only where elemental Sn is a competing phase."], "structure": {"cell": {"a": 7.184, "c": 5.889}, "sites": [["Ba", "2d", "1/3", "2/3", 0.193], ["Ni", "1a", 0, 0, 0], ["Sn", "6i", 0.1524, 0.8476, 0.7014]], "relaxed_in": "r²SCAN", "before_relaxation": {"source": "a calculated one from the Alexandria database", "space_group": "P-3m1", "cell": {"a": 7.161, "c": 5.97}, "sites": [["Ba", "2d", "1/3", "2/3", 0.1909], ["Ni", "1a", 0, 0, 0], ["Sn", "6i", 0.156, 0.844, 0.7009]]}}, "values": {"formation_energy_eV_per_atom": -0.47, "energy_above_hull_meV_per_atom": 40, "cohesive_energy_eV_per_atom": 3.61, "band_gap_eV": 0.0, "states_at_fermi_level_per_eV_per_atom": 0.38, "unenhanced_sommerfeld_coefficient_mJ_per_K2_per_mol_of_atoms": 0.89, "density_g_per_cm3": 6.6, "volume_Å3_per_atom": 29.25, "magnetic_order": "none", "formation_energy_with_spin_orbit_eV_per_atom": -0.471, "band_gap_with_spin_orbit_eV": 0.0, "states_at_fermi_level_with_spin_orbit_per_eV_per_atom": 0.37, "dimensions_of_bonding": 3, "is_polar": false, "nearest_neighbours_Å": {"Ni–Sn": 2.59, "Ba–Sn": 3.65}, "neighbours": {"Ba": "12 Sn (6 at 3.65, 3 at 3.67 and 3 at 3.75 Å)", "Ni": "6 Sn at 2.59 Å [octahedron, angles 79 to 101°]", "Sn": "1 Ni at 2.59 Å, 4 Sn (2 at 3.04 and 2 at 3.29 Å) and 4 Ba (2 at 3.65, 1 at 3.67 and 1 at 3.75 Å)"}, "lowest_mixture_of_other_formulas": [{"formula": "BaSn2", "space_group": "P-3m1", "share_of_atoms": 0.667, "formation_energy_eV_per_atom": -0.696, "structure_is_from": "the Materials Project"}, {"formula": "NiSn", "space_group": "P6_3/mmc", "share_of_atoms": 0.222, "formation_energy_eV_per_atom": -0.21}, {"formula": "Sn", "share_of_atoms": 0.111}], "energy_above_that_mixture_meV_per_atom": 40}, "notes_on_the_results": {"notes": ["The relaxed crystal is itself among the listed phases, one from Alexandria.", "No lower state came from starting with parallel or opposed spins."]}, "run_times": {"relaxation_and_ground_state": ["The learned potential PET-OMat, first guess at the structure, which DFT may not use (9 atoms): 11 s on 4 vCPUs (Intel Xeon).", "r²SCAN single point, 9 runs: from 7 s (9 atoms, 150 k-points, light settings) to 59 s (18 atoms, 72 k-points, spin-polarised, light settings) on 4 vCPUs, summing to 3.5 min.", "r²SCAN relaxation (9 atoms, 189 k-points, 5 steps): 46 s on 4 vCPUs (Intel Xeon Platinum 8259CL).", "r²SCAN single point with band energies (9 atoms, 180 k-points, bands at 114 k-points): 28 s on 4 vCPUs (Intel Xeon 6975P-C).", "r²SCAN single point with density of states (9 atoms, 80 k-points, 640-point k-mesh for the density of states): 13 s on 4 vCPUs (AMD EPYC 9R45).", "r²SCAN+SOC single point with density of states (9 atoms, 80 k-points, 640-point k-mesh for the density of states): 1.8 min on 4 vCPUs (Intel Xeon Platinum 8488C).", "Together these used 27 vCPU-minutes."]}}